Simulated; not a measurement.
{"formula": "Sr6PN2", "space_group": "R-3", "property": "orbital make-up of the electronic states", "method": {"name": "r²SCAN+rVV10, with Löwdin's projections of the states", "program": "our DFT code", "known_error": "In our tests on 61 crystals, our DFT code and VASP agreed within 0.05 eV on a centre and 1 point on a share nine times in ten, but another choice of orbitals often changes a share by 10 to 60% of itself, and typically moves a centre by 0.1 eV, or by 0.3 for an early metal's d and 0.7 for a metal's p."}, "notes": ["Our DFT code projects the states on free atoms' orbitals, made orthogonal by Löwdin's method, and our own script averages over energy, so counts and shares are approximate.", "A shell's centre is the mean energy of the middle 80% of its filled states, over all its element's atoms, and its marks are the means around their 10% and 90% points. Its count includes its share of the bonds, so a formally empty shell has one too.", "What a shell has below the lowest energy that is counted, as in the 2s bands of N, O and F, is left out, so its count can be short.", "Energies are from the valence-band top, and states are counted down to −12 eV. A shell may have gaps between its marks, so its centre is a mean and needn't be a level. Weight in a distant band can pull a mark far out, and the centre too.", "The shares of the highest filled and the lowest empty state are means over any states that are degenerate with them. Those within 0.3 eV can differ, since a flatter band nearby can outweigh that state.", "The rest of the states lies in shells that aren't named, such as most elements' outer s, or in no orbital, as between the atoms. At the lowest empty state it is so large that the named shells are a poor description. Most metals' empty p shells aren't projected on, so their neighbours' counts and shares take in part of that weight.", "The empty d shell of Sr is projected on for the shares, and not for the counts.", "The d shell of Sr is wide enough to take in part of the neighbours' states, so its weight in the filled states can be too high.", "The remaining notes are on the crystal's structure and ground state.", "r²SCAN+rVV10 can choose the wrong magnetic order, or give one to a crystal that really has none."], "values": {"filled_shells": {"P 3p": {"electrons_per_atom": 4.9, "centre_eV": -1.86, "lower_mark_eV": -2.7, "upper_mark_eV": -1.0}, "N 2p": {"electrons_per_atom": 4.8, "centre_eV": -1.89, "lower_mark_eV": -2.6, "upper_mark_eV": -1.3}}, "shares_within_0.3_eV_of_the_valence_band_top_percent": {"Sr 4d": 53, "N 2p": 10, "P 3p": 9, "the rest": 28}, "shares_within_0.3_eV_of_the_conduction_band_bottom_percent": {"Sr 4d": 65, "N 2p": 5, "P 3p": 3, "the rest": 27}, "shares_of_the_highest_filled_state_percent": {"Sr 4d": 54, "P 3p": 12, "N 2p": 8, "the rest": 26}, "shares_of_the_lowest_empty_state_percent": {"Sr 4d": 49, "N 2p": 7, "P 3p": 3, "the rest": 41}}, "structure": {"cell": {"a": 6.865, "c": 21.478}, "sites": [["Sr", "18f", 0.0103, 0.3726, 0.5689], ["P", "3a", 0, 0, 0], ["N", "6c", 0, 0, 0.1756]], "relaxed_in": "r²SCAN+rVV10", "starting_structure": "a calculated one from the Alexandria database"}, "ground_state": {"method": "r²SCAN+rVV10", "program": "our DFT code", "energy_above_hull_meV_per_atom": null, "magnetic_order": "antiferromagnetic"}, "notes_on_the_results": {"notes": ["The remaining notes are on the crystal's structure and ground state.", "The spin density's absolute value adds up to 1.34 μB per formula unit, and the moments within atomic spheres, without their signs, to 0.01. Before it's relaxed, this state lies 14.1 meV per atom below the one without spin. DFT often gives a crystal a spread spin that the real one lacks, so that spin, and any gap that it opens, may not be real.", "The lowest ferrimagnetic state lies 8.4 meV per atom above this one, with the full k-points and before either is relaxed.", "The energy above the hull has no value, since the competing phases weren't searched for spins that no one atom holds, which could lower them too. The crystal's state without spin lies at least 122 meV per atom above the hull, by our list of measured and predicted phases in the same method, and perhaps much more."]}, "run_times": {"this_property": ["Our DFT code, r²SCAN+rVV10 single point with density of states, 4 runs (18 atoms, 5×5×5 k-mesh, 10×10×10 k-mesh for the density of states, spin-polarised): 3.0 to 15 min each on 16 vCPUs (Intel Xeon), summing to 27 min.", "Of these, the runs added for the analysis of the shells (methods run: r²SCAN+rVV10) used 2.6 vCPU-hours.", "A calculation may also rest on runs that weren't added for it."]}}